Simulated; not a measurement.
{"film": "amorphous Ga–Zn oxide (Ga:Zn = 1:2)", "defect": "an oxygen vacancy", "method": "Plane-wave PAW DFT in VASP 6.6.1, with the potentials In_d, Ga_d_GW, Zn, O and H, at 450 eV, in a periodic amorphous cell of about 72 metal atoms, made self-consistent at the one k-point (¼, ¼, ¼). Each run begins with a rough one in PBEsol, which in a charged cell gives a BRMIX warning, as it starts from neutral atoms. Every run is a single point at a structure that r²SCAN relaxed in our DFT code, in a cell that a learned potential had quenched. A defect's structure is a minimum from a search about one site. It needn't be the lowest there, nor its charge the stable one. The cell has one defect for about 100 O, and a uniform background cancels any charge. Its O are matched to the perfect film's by the least movement, which also names any vacant site, and a distance from the defect is from the nearest of that site and its H. r²SCAN and LAK are meta-GGAs, and HSE06 is a screened hybrid. A quadrupole coupling, as NMR sees it, is C_Q = eQV_zz/h, where V_zz is the largest principal value in size of the electric field gradient at the nucleus, with the atoms at rest and no spin. η is that tensor's asymmetry, from 0 to 1, and near 1 the sign of C_Q means little. Q is 2.85783 for ²H, −25.58 for ¹⁷O, 772 for ¹¹⁵In, 107 for ⁷¹Ga and 122 for ⁶⁷Zn, in mb (Pyykkö, Mol. Phys. 116, 1328, 2018), the last good to 8%. The cores are frozen, so their polarisation is left out. The atoms described are any H, any hydroxyl's O, the nearest metal to any H on metal and, where electrons are trapped, the nearby metal or pair of metals whose spheres gain most s electrons in r²SCAN. Beside an H, those must also match the metals that hold the electrons in our DFT code. If that leaves no O or no metal, the most changed one is added, which is that within 4 Å whose 1s level the defect moves most, up or down. In, Ga and Zn count as bonded to O within 2.65, 2.35 and 2.5 Å, and to H within 2.45, 2.2 and 2.25, and H to O within 1.3.", "film's_making": "The film is modelled by 7 cubic, periodic and stoichiometric cells of 156 atoms, with no surface and no hydrogen of their own. A learned potential cooled each from a melt, at 30 K/ps from 1,900 to 700 K, at no pressure. Most compositions were cooled more slowly, but those like this one then tend to crystallise. 1 more of this film's cells was dropped for beginning to crystallise. r²SCAN relaxed the cells to zero pressure, though a cube keeps a shear stress of about 1 GPa, and aged them: it put a vacancy (neutral, and +2) or a proton at each O, or a hydride beside each metal atom, relaxed, undid that and relaxed again, and kept any form that was over 0.04 eV lower with no O–O or metal–metal bond. A wider search can still find lower ones. A sputtered or ALD film isn't made so, and its structure may differ.", "known_errors": "Against PySCF's r²SCAN with all electrons in 11 small molecules, the gradients at In, Ga and Zn were on average 10 to 12% too small with the usual potentials, and 2 to 4% with semicore ones, which free the next s and p shells. With either they were about 4% too small at O, and 3% too large at H. In four cells of amorphous InGaZnO₄, semicore potentials raised In's by 10%, Ga's by 9% and Zn's by 4%. No value here is corrected for that. In five defects' cells with the usual potentials, a cutoff of 600 eV or four k-points moved an element's in r²SCAN by under 1% on average. No larger cell was tried, and no second code has repeated a film.", "lab_check": "Against seven measured couplings of Zn, Ga and O in crystalline oxides and hydroxides, r²SCAN's median miss was 20%, which misses our bar of 15%, LAK's 20% and HSE06's 18%. r²SCAN's were 20 to 26% too small at three Ga, 43% at the one Zn, and up to 17% too large at three O. With semicore potentials, which we tried afterwards, its median miss was 18%. We found none at In or H, or in a film.", "series": "Quadrupole couplings: oxygen vacancies in amorphous Ga–Zn oxide (Ga:Zn = 1:2)", "cell": {"name": "cell 4, site 104", "atoms_with_no_defect": "Ga24 Zn48 O84", "side_Å": 12.56, "film's_density_g/cm³": 5.14}, "charge": "0", "metals_about_the_vacant_site_in_the_perfect_film": "Zn4", "atoms_within_4_Å_of_the_defect_or_described_below,_by_their_numbers_in_this_cell,_xyz_in_Å": "the vacant site: 0.00 0.00 0.00; Zn 40: -1.38 0.10 0.42; Zn 41: 1.02 -0.34 -0.97; Zn 62: 0.85 -0.05 1.51; O 89: 0.82 1.12 -2.33; O 93: -2.07 1.86 0.31; O 118: -0.06 1.32 2.55; O 124: -2.44 -1.42 1.16; O 122: 2.93 0.41 -0.83; O 78: 1.37 -2.12 -1.83; Zn 49: 1.30 2.62 -1.15; Zn 37: -0.97 2.79 1.63; O 101: 1.52 -1.56 2.59; O 87: 2.55 0.87 2.24; O 108: 0.42 -3.47 0.60; O 145: -1.73 -2.99 -1.14; Zn 34: -1.55 -3.20 0.90; O 99: 0.34 3.65 0.16; Ga 18: 3.37 1.39 0.72; Ga 12: -0.01 -3.37 -1.64; Ga 0: 1.93 -3.07 1.62", "nuclei": [{"nucleus": "¹⁷O of atom 93", "is": "the most changed O within 4 Å", "neighbours_(and_how_many_O_each_metal_has)": "Zn at 1.89 Å (2 O), Zn at 1.92 Å (4 O), Zn at 1.95 Å (4 O)", "from_the_defect_Å": 2.8, "in_the_perfect_film": "Zn at 1.89 Å (3 O), Zn at 1.98 Å (4 O), Zn at 2.08 Å (4 O), Zn at 2.12 Å (4 O)", "moved_from_there_Å": 0.18, "in_the_perfect_film_in_r²SCAN": {"C_Q_MHz": 2.15, "η": 0.92}, "C_Q_MHz": {"r²SCAN": 4.19, "LAK": 3.84, "HSE06": 4.37}, "η": {"r²SCAN": 0.93, "LAK": 0.91, "HSE06": 0.92}}, {"nucleus": "⁶⁷Zn of atom 62", "is": "a metal with a share of the trapped electrons", "neighbours": "O at 1.95, 1.97 and 2.07 Å; nearest metal Zn at 2.48 Å", "from_the_defect_Å": 1.73, "in_the_perfect_film": "O at 1.90, 1.92, 1.93 and 2.02 Å; nearest metal Zn at 2.87 Å", "moved_from_there_Å": 0.19, "s_electrons_gained_in_r²SCAN": 0.06, "in_the_perfect_film_in_r²SCAN": {"C_Q_MHz": 28.2, "η": 0.38}, "C_Q_MHz": {"r²SCAN": 24.3, "LAK": 25.0, "HSE06": 25.4}, "η": {"r²SCAN": 0.06, "LAK": 0.07, "HSE06": 0.09}}], "other_atoms_within_4_Å": {"columns": "the atom (and its neighbours), its distance from the defect in Å, C_Q in MHz in the perfect film in r²SCAN, the same here in r²SCAN, LAK and HSE06, and η here in r²SCAN", "rows": ["Zn 40 (2 O, was 3 O) 1.44 48.4 40.0 40.9 41.1 0.46", "Zn 41 (3 O, was 4 O) 1.45 -22.1 14.6 15.3 15.3 0.19", "O 89 (Zn4) 2.71 -2.50 -2.01 -1.82 -2.07 0.50", "O 118 (Zn4) 2.87 -1.63 1.97 1.87 1.96 0.40", "O 124 (Zn4) 3.05 1.96 1.54 1.39 1.61 0.54", "O 122 (Ga2Zn, was Ga2Zn2) 3.07 2.50 3.81 3.59 3.95 0.52", "O 78 (GaZn3) 3.12 -2.46 -2.13 -2.08 -2.26 0.56", "Zn 49 (4 O) 3.14 30.4 32.5 33.2 33.0 0.79", "Zn 37 (4 O) 3.37 24.3 21.8 22.3 22.3 0.82", "O 101 (GaZn3) 3.38 -2.11 -1.91 -1.87 -2.02 0.92", "O 87 (GaZn3) 3.50 -3.36 -3.26 -3.14 -3.39 0.74", "O 108 (Ga2Zn2) 3.55 -3.59 -3.64 -3.48 -3.76 0.27", "O 145 (Ga2Zn) 3.64 -4.47 -4.43 -4.16 -4.63 0.95", "Zn 34 (4 O) 3.67 16.1 17.8 18.4 18.5 0.50", "O 99 (Zn4) 3.67 2.67 2.36 2.27 2.41 0.33", "Ga 18 (4 O) 3.72 19.1 19.1 19.2 19.9 0.33", "Ga 12 (5 O) 3.75 22.0 21.6 21.9 22.2 0.53", "Ga 0 (4 O) 3.98 -12.1 -11.8 -11.8 -12.3 0.79"]}, "run_times": ["r²SCAN ground state, with core levels and field gradients, in VASP, 2 runs (155 to 156 atoms): 521 to 650 s each on 16 vCPUs (AMD EPYC, Intel Xeon).", "LAK ground state, with core levels and field gradients, in VASP (155 atoms): 453 s on 16 vCPUs (Intel Xeon).", "HSE06 ground state, with core levels and field gradients, in VASP (155 atoms): 2,708 s on 16 vCPUs (AMD EPYC)."]}